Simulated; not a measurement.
{"formula": "NaMnZr2F11", "space_group": "C2/m", "property": "phonon spectrum", "method": {"name": "harmonic phonons by finite displacements in r²SCAN+U", "program": "Our DFT code for the forces and phonopy 4.13 for the interpolation, with our own scripts for the force constants and sums", "known_error": "In our tests of r²SCAN, 11 of 136 crystals with a measured structure had an imaginary mode, and in 7 crystals whose lowest mode was at 20i to 73i cm⁻¹, VASP's lay within 9 cm⁻¹ of it."}, "notes": ["The force constants are from frozen waves at 8 distinct wavevectors, on a superlattice that is at least 11 Å across.", "Its magnetic state has less symmetry than its space group, as has any distortion that comes with it, which can split modes, and where it makes two kinds of one named point, the softer is listed.", "The LO–TO splitting is from Born charges and ε∞ found by perturbation theory in our DFT code with PBEsol+U, on the crystal as relaxed in PBEsol+U, with a U of 3.9 eV on Mn, so the longitudinal modes and the highest frequency are less sure than the rest.", "The optical frequencies at Γ are without the shift of the longitudinal modes.", "The zone's boundary is listed only where a wave doubles the cell.", "The dispersion's lines are in the reciprocal axes of the conventional cell, and run from Γ up to the wave that doubles the primitive cell. A point with * is interpolated, which is least sure for the lowest branches, and can make a real mode imaginary. At ζ = 0 the longitudinal modes have their shift for that direction. The moments make some equivalent directions unlike. Each line is only one of those, and its indices don't say which.", "A negative frequency is an imaginary one.", "Wavevectors q are in the reciprocal axes of the conventional cell.", "The remaining notes are on the crystal's structure and ground state.", "In our tests on five chlorides and bromides, the gap in r²SCAN with a U was up to 1.5 eV too narrow. We have tested no fluoride, whose gap may be several eV too narrow.", "r²SCAN+U can choose the wrong magnetic order, or give one to a crystal that really has none."], "caution": "Some of these results are doubtful; see the notes after them.", "values": {"has_imaginary_modes": true, "most_imaginary_frequency_cm-1": -57, "most_imaginary_at": "q = (1/2, 1/2, 1/2)", "highest_frequency_cm-1": 663, "optical_frequencies_at_gamma_cm-1": [-51, 24, 53, 77, 78, 83, 101, 108, 116, 125, 132, 133, 163, 177, 189, 197, 201, 204, 209, 216, 225, 233, 241, 257, 271, 281, 283, 325, 343, 387, 390, 405, 443, 443, 445, 454, 490, 509, 545, 575, 602, 620], "highest_longitudinal_frequency_at_gamma_cm-1": 663, "frequencies_at_zone_boundary_cm-1": {"q = (1/2, 1/2, 1/2)": [-57, 50, 65, 68, 77, 78, 83, 90, 99, 106, 118, 129, 130, 140, 150, 161, 172, 195, 201, 201, 206, 212, 213, 219, 236, 241, 270, 275, 279, 285, 295, 328, 390, 401, 410, 414, 460, 475, 480, 512, 541, 560, 589, 612, 623], "q = (1/2, 1/2, 0)": [-50, 33, 60, 65, 74, 76, 85, 104, 106, 112, 114, 126, 127, 131, 139, 146, 168, 170, 186, 197, 205, 205, 216, 219, 235, 257, 259, 268, 271, 293, 332, 346, 372, 394, 408, 447, 459, 462, 476, 515, 530, 531, 606, 610, 631], "q = (1, 0, 0)": [-50, 33, 38, 47, 64, 82, 92, 99, 99, 101, 108, 121, 129, 140, 148, 151, 174, 181, 190, 192, 197, 204, 211, 221, 229, 233, 257, 274, 289, 314, 327, 345, 387, 394, 405, 443, 448, 455, 492, 503, 521, 565, 567, 610, 621], "q = (1, 0, 1/2)": [-24, -14, 50, 83, 86, 89, 96, 103, 114, 115, 119, 124, 130, 130, 142, 143, 152, 169, 192, 192, 199, 209, 213, 216, 252, 272, 273, 281, 288, 295, 301, 325, 383, 400, 407, 433, 435, 454, 492, 511, 538, 552, 580, 605, 637], "q = (0, 0, 1/2)": [-19, 18, 43, 52, 54, 61, 79, 80, 88, 94, 116, 117, 133, 140, 147, 152, 161, 190, 205, 206, 212, 223, 225, 232, 245, 249, 265, 268, 276, 307, 314, 321, 380, 399, 431, 435, 443, 455, 485, 489, 510, 587, 589, 613, 631]}, "dispersion_cm-1": {"(ζ, 0, 0)": {"ζ = 0": [-50, 0, 0, 0, 24, 54, 77, 78, 83, 101, 110, 116, 125, 132, 133, 163, 177, 189, 197, 204, 209, 214, 225, 230, 241, 249, 257, 272, 281, 285, 325, 343, 387, 390, 405, 443, 443, 445, 455, 507, 509, 575, 602, 613, 663], "ζ = 1/2*": [-48, 29, 29, 42, 68, 71, 73, 97, 100, 104, 112, 114, 121, 130, 138, 138, 172, 175, 191, 198, 207, 215, 219, 231, 235, 257, 270, 275, 277, 286, 327, 344, 386, 392, 406, 443, 445, 454, 465, 504, 528, 549, 598, 614, 642], "ζ = 1": [-50, 33, 38, 47, 64, 82, 92, 99, 99, 101, 108, 121, 129, 140, 148, 151, 174, 181, 190, 192, 197, 204, 211, 221, 229, 233, 257, 274, 289, 314, 327, 345, 387, 394, 405, 443, 448, 455, 492, 503, 521, 565, 567, 610, 621]}, "(0, ζ, 0)": {"ζ = 0": [-51, 0, 0, 0, 24, 53, 78, 78, 83, 106, 108, 116, 125, 133, 163, 175, 177, 189, 197, 201, 206, 209, 216, 225, 233, 241, 257, 271, 283, 287, 325, 346, 387, 390, 405, 443, 445, 454, 490, 509, 545, 575, 581, 602, 620], "ζ = 1/2*": [-52, 46, 53, 68, 72, 76, 94, 95, 99, 107, 110, 126, 131, 137, 139, 154, 174, 182, 196, 198, 206, 211, 215, 218, 224, 228, 231, 265, 293, 303, 332, 348, 372, 394, 407, 445, 450, 476, 488, 514, 541, 551, 580, 612, 617], "ζ = 1": [-50, 33, 38, 47, 64, 82, 92, 99, 99, 101, 108, 121, 129, 140, 148, 151, 174, 181, 190, 192, 197, 204, 211, 221, 229, 233, 257, 274, 289, 314, 327, 345, 387, 394, 405, 443, 448, 455, 492, 503, 521, 565, 567, 610, 621]}, "(0, 0, ζ)": {"ζ = 0": [-37, 0, 0, 0, 24, 60, 77, 78, 83, 101, 108, 125, 132, 133, 140, 163, 177, 194, 197, 204, 209, 214, 217, 225, 235, 241, 257, 278, 281, 321, 325, 343, 387, 390, 429, 443, 443, 445, 488, 491, 509, 575, 602, 608, 627], "ζ = 1/4*": [-29, 24, 33, 34, 59, 66, 73, 79, 87, 92, 99, 125, 135, 135, 143, 160, 165, 194, 196, 202, 211, 213, 232, 233, 234, 250, 256, 274, 280, 314, 318, 332, 385, 393, 432, 435, 444, 451, 487, 489, 510, 580, 596, 611, 629], "ζ = 1/2": [-19, 18, 43, 52, 54, 61, 79, 80, 88, 94, 116, 117, 133, 140, 147, 152, 161, 190, 205, 206, 212, 223, 225, 232, 245, 249, 265, 268, 276, 307, 314, 321, 380, 399, 431, 435, 443, 455, 485, 489, 510, 587, 589, 613, 631]}}, "density_of_states": {"bin_width_cm-1": 40, "percent_of_modes": [1, 9, 12, 11, 8, 11, 7, 5, 3, 4, 4, 6, 4, 4, 2, 5, 0], "percent_imaginary": 2.2}, "mean_frequency_cm-1": null, "zero_point_energy_meV_per_atom": null, "vibrational_entropy_J_per_K_mol_atoms": null, "isochoric_heat_capacity_J_per_K_mol_atoms": null}, "structure": {"cell": {"a": 9.239, "b": 6.816, "c": 7.831, "beta": 116.27}, "sites": [["Na", "2a", 0, 0, 0], ["Mn", "2c", 0, 0, 0.5], ["Zr", "4i", 0.4983, 0, 0.7676], ["F", "2d", 0, 0.5, 0.5], ["F", "4g", 0, 0.3302, 0], ["F", "4i", 0.2544, 0, 0.6506], ["F", "4i", 0.2654, 0, 0.1063], ["F", "8j", 0.0118, 0.209, 0.3057]], "relaxed_in": "r²SCAN+U (U = 1.7 eV on Mn)", "starting_structure": "a measured one from the Crystallography Open Database"}, "ground_state": {"method": "r²SCAN+U", "program": "our DFT code", "energy_above_hull_meV_per_atom": 1, "magnetic_order": "antiferromagnetic", "kind_of_order_is_decided_in_this_method": false}, "notes_on_the_results": {"notes": ["There are imaginary modes at 8 of the 8 wavevectors that were calculated. The lowest calculated mode is 57i cm⁻¹ at q = (1/2, 1/2, 1/2). It has 85% of its kinetic energy on Na and 14% on F, and moves the atoms mostly along c. Na moves furthest. So the crystal would distort at 0 K, unless zero-point motion prevents it. Heat can make such a structure stable, which harmonic phonons can't show.", "The sums over the modes don't count as values, since they need every mode to be real. With every imaginary mode, which is 2.2% of all, taken as a real one of the same size, the sums over the zone give a mean frequency of 263 cm⁻¹, a zero-point energy of 48.8 meV per atom, and at 298 K an entropy of 27.3 and a heat capacity of 21.2 J/(K·mol of atoms). The lowest gap in the spectrum runs from 348 to 372 cm⁻¹.", "The forces are those of its calculated antiferromagnetic order at 0 K.", "The remaining notes are on the crystal's structure and ground state.", "The magnetic order is undecided, since the lowest states are too close to rank with confidence.", "The gap depends on the order: in r²SCAN+U and on the same k-points, another state, with a net moment of 5.0 μB per formula unit, has a gap that is 0.13 eV narrower."]}, "run_times": {"this_property": ["Our DFT code, r²SCAN+U single point, 226 runs (spin-polarised): from 10 s (30 atoms, 32 k-points) to 45 s (60 atoms, 16 k-points) on 16 vCPUs (AMD EPYC), summing to 96 min.", "Our DFT code, PBEsol+U single point, 2 runs (30 atoms, spin-polarised): 11 s (24 k-points) and 26 s (96 k-points) on 16 vCPUs (AMD EPYC).", "Our DFT code, PBEsol+U relaxation (30 atoms, 24 k-points, spin-polarised, 6 steps): 17 s on 16 vCPUs (AMD EPYC).", "Our DFT code, PBEsol+U single point with band energies, 2 runs (30 atoms, 96 k-points, spin-polarised): 58 s (bands at 99 k-points) and 75 s (bands at 117 k-points) on 16 vCPUs (AMD EPYC).", "Our DFT code, PBEsol+U DFPT permittivity and Born charges with their ground state (30 atoms, 24 k-points, further k-points of its own for the field's response, spin-polarised): 73 s on 16 vCPUs (AMD EPYC).", "phonopy, phonon spectrum and thermal properties from given force constants (15 atoms): 7 s on 4 vCPUs (AMD EPYC).", "phonopy, phonon density of states from given force constants (15 atoms): 4 s on 4 vCPUs (AMD EPYC).", "phonopy, phonon dispersion from given force constants (15 atoms): 2 s on 4 vCPUs (AMD EPYC).", "Together these used 27 vCPU-hours."]}}